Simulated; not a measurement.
{"formula": "YMo2SbO9", "space_group": "C2/c", "property": "point defect", "of": {"defect": "N on O's site", "site": ["O", "8f", 0.1876, 0.4085, 0.9231]}, "method": {"name": "r²SCAN supercell at one k-point, searched from several starting structures in PBEsol, corrected for its size, and set against HSE06's band edges", "program": "VASP 6.6.1, with our DFT code for the band edges and the permittivity, and pydefect 0.10.1 for the correction", "known_error": "Twenty-four acceptors' levels were 0.26 eV from measured ones on average, and mostly too deep, and localised holes were up to 0.8 eV too deep; formation energies were 0.5 eV off for Schottky and Frenkel pairs, nearly all in halides, and a like calculation of neutral oxygen vacancies was 0.8 eV off."}, "notes": ["N₂ and O₂ are taken as no richer than at 1000 K and 1 bar, and all else is at 0 K.", "Only the nearest neighbours are listed, so longer bonds may be left out. In such a compound of Mo, HSE06's gap may be too wide as well as too narrow, and the levels' depths err with it. The edges' error also passes into the formation energies of charged states, and of those with a shallow or localised carrier.", "The remaining notes are on the crystal's structure and ground state.", "In a wide-gap oxide of Ti, V, Nb, Ta, Mo or W, the gap in r²SCAN is typically 0 to 15% below the measured edge of absorption, by our tests."], "caution": "Some of these results are doubtful; see the notes after them.", "structure": {"cell": {"a": 12.914, "b": 14.119, "c": 10.712, "beta": 123.86}, "sites": [["Y", "4e", 0, 0.1258, 0.25], ["Y", "4e", 0, 0.6714, 0.25], ["Mo", "8f", 0.1533, 0.1067, 0.0267], ["Mo", "8f", 0.2464, 0.1879, 0.6957], ["Sb", "8f", 0.135, 0.4822, 0.5343], ["O", "8f", 0.0182, 0.4416, 0.6011], ["O", "8f", 0.0806, 0.0147, 0.899], ["O", "8f", 0.0831, 0.2141, 0.9341], ["O", "8f", 0.1176, 0.263, 0.2729], ["O", "8f", 0.1343, 0.0883, 0.176], ["O", "8f", 0.1402, 0.1648, 0.5046], ["O", "8f", 0.1791, 0.269, 0.7549], ["O", "8f", 0.1876, 0.4085, 0.9231], ["O", "8f", 0.2133, 0.4232, 0.2013]], "relaxed_in": "r²SCAN", "starting_structure": "a calculated one from the Materials Project"}, "values": {"host_band_gap_eV": 4.23, "stable_charges": [1, 0, -1], "transition_levels": [{"charges": "+1/0", "above_valence_band_eV": null, "below_conduction_band_eV": null}, {"charges": "0/-1", "above_valence_band_eV": 1.69, "below_conduction_band_eV": 2.54, "kind": "hole localised at the defect"}], "formation_energy_with_fermi_level_at_valence_band_top_eV": {"+1": 2.46, "0": 3.17, "-1": 4.86}, "formation_energy_with_fermi_level_in_mid_gap_eV": 2.75, "growth_for_these_energies": {"favours_the_defect": "most", "chemical_potentials_from_elements_at_0_K_eV": {"N": -1.03, "O": -2.32}, "in_equilibrium_with": ["N₂ gas at 1000 K and 1 bar", "solid Y₂Mo₃O₁₂ (structure by analogy)", "solid MoO₂ from the Materials Project", "solid Y₃Sb₅O₁₂ from the Materials Project"]}, "unpaired_electrons": {"+1": 0, "0": 1, "-1": 0}}, "ground_state": {"method": "r²SCAN", "program": "our DFT code", "energy_above_hull_meV_per_atom": 0, "magnetic_order": "none"}, "notes_on_the_results": {"notes": ["Charges from +1 to −1 were calculated, in a supercell of 52 atoms whose images lie 9.6 Å apart. There, at one mean-value k-point, away from Γ, VASP relaxed eleven defect structures with PBEsol, and then, with r²SCAN, the best at each charge that the defect held. A relaxation stops, often at its first step in the second functional, once it is predicted to gain under 4 meV more in the first or 8 meV in the second, and that gain is counted. One that runs out of steps may have up to 50 meV left. The size correction (after Kumagai and Oba) uses a static permittivity of 9.2 to 13.6 by axis. Of three sites it is on the one that is lowest at a charge of −1, by 0.16 and 0.23 eV in PBEsol. Its other charges were started only there, and on another site its levels may differ. Of the nine sites that O has, only three were calculated.", "Aligned by the mean electrostatic potential, HSE06's valence-band top lies 0.44 eV below r²SCAN's, and its conduction-band bottom 0.36 eV above r²SCAN's, whose gap is 3.43 eV with the supercell's settings. These values leave out spin–orbit coupling, which hardly changes the ground state's gap. Unless it is said below, a deep level stays put while those edges move, so its depth changes by that edge's shift.", "The level (+1/0) isn't settled, since if the localised hole comes out too deep, it comes out too near the valence band. The crossing (+1/−1) doesn't depend on that, and lies 1.20 eV above the valence-band top. At the level (0/−1) the hole is localised on and around one N (one with 1 Mo, 1 Sb and 1 Y neighbours). Its energy is taken from the orbital that it empties, in the distorted cell with that orbital filled, since r²SCAN would spread it out, and moves with the valence-band top from r²SCAN to HSE06. In our tests holes that spread this far over their neighbours came out 0.2 to 0.3 eV too deep in a cell of the usual size.", "At a charge of −1, it has 1 Mo at 1.79 Å, 1 Sb at 2.13 Å and 1 Y at 2.37 Å, where O had 1 Mo at 1.82 Å, 1 Sb at 2.27 Å and 1 Y at 2.36 Å. At a charge of +1, it has 1 Mo at 1.94 Å, 1 Sb at 1.95 Å and 1 Y at 2.60 Å, where O had 1 Mo at 1.82 Å, 1 Sb at 2.27 Å and 1 Y at 2.36 Å. At a charge of 0 the defect has the localised hole. 26% of its orbital is on one N, with 24% on one Sb, 14% on one O and 9% on one Mo nearby. The N's bond to Mo, of 1.79 Å, lengthens by 0.07 Å, its bond to Sb, of 2.13 Å, shortens by 0.07 Å, and its bond to Y, of 2.37 Å, lengthens by 0.11 Å.", "The following capture's numbers are only for information, and aren't settled, since the carrier is loosely trapped, and in GaN such a one's emission came out 0.8 eV too low. At a charge of 0 the defect can capture an electron from the conduction-band bottom, which frees 2.54 eV. The atoms then move, by 3.3 amu^½ Å in mass-weighted distance, and give 0.90 eV to phonons, so the emission peaks at 1.64 eV. Of that relaxation, 0.35 eV is the correction for the cell's size, mostly for the ions' polarisation beyond it. The motion and its forces are only those within the cell. By the forces that set off that motion, the phonons' mean energy is 65 meV, and so the Huang–Rhys factor is 14. That makes the band 0.57 eV wide at half its height in the cold, and 0.62 eV at 300 K. The two states' parabolas cross 0.74 eV up, which is the classical barrier to capture without light. Any error in HSE06's gap passes into these energies.", "By this method a hole also traps itself in the perfect crystal, by 0.73 eV, so no more than the rest of its depth binds it to the defect.", "These numbers aren't settled, and are only for information. Counted from the valence-band top, the runs put the level (+1/0) at 0.72 eV."]}, "run_times": {"this_property": ["Our DFT code, r²SCAN single point (52 atoms, 18 k-points): 14 s on 16 vCPUs (AMD EPYC).", "Our DFT code, HSE06 single point with band energies (52 atoms, 8 k-points, bands at 2 k-points): 4.5 min on 32 vCPUs (AMD EPYC).", "Our DFT code, r²SCAN single point with band energies (52 atoms, 3×3×3 k-mesh, bands at 4 k-points): 19 s on 16 vCPUs (AMD EPYC).", "Our DFT code, r²SCAN DFPT Γ-point phonons, permittivity and Born charges with their ground state (52 atoms, 18 k-points, further k-points of its own for the field's response): 5.3 min on 16 vCPUs (AMD EPYC).", "pydefect, finite-size charge corrections, 16 runs: 2 to 3 s each on 4 vCPUs (Intel Xeon), summing to 33 s.", "Its runs, timed or not, include those on the perfect crystal, and any on an element, but not those behind its hull of competing phases."]}}